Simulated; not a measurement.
{"formula": "Ba3Ga3TaSi2O14", "space_group": "P321", "property": "Seebeck coefficient against doping and temperature", "of": {"carriers": "holes"}, "method": {"name": "Boltzmann equation at a constant relaxation time, on HSE06's bands with spin–orbit coupling, as our own script fitted them to its levels and r²SCAN's", "program": "The DFT code and BoltzTraP2 26.3.1"}, "notes": ["BoltzTraP2 interpolated the bands from 45 k-points that symmetry leaves distinct, and misses further points near the edges by about 3 meV.", "Each mass is that of one parabolic band with as many holes and the same conductivity or Seebeck coefficient.", "The values without an axis are for grains of all orientations side by side.", "While one sign of carrier conducts, the coefficient depends on how the relaxation time changes with energy, and not on its length. The second set of values has scattering in proportion to the density of states, which in doped crystals missed measurements by more, nearly always falling short, and sometimes had the wrong sign.", "Doping only moves the Fermi level in the static crystal's bands, which is crude at 10²¹ per cm³. Phonon drag and polarons are left out, and whether the crystal can be so doped or so heated isn't calculated.", "The remaining notes are on the crystal's structure and ground state.", "In a wide-gap oxide of Ti, V, Nb, Ta, Mo or W, the gap in r²SCAN is typically 0 to 15% below the measured edge of absorption, by our tests."], "caution": "Some of these results are doubtful; see the notes after them.", "structure": {"cell": {"a": 8.538, "c": 5.195}, "sites": [["Ba", "3e", 0.4311, 0, 0], ["Ga", "3f", 0.7441, 0, 0.5], ["Ta", "1a", 0, 0, 0], ["Si", "2d", "1/3", "2/3", 0.4808], ["O", "2d", "1/3", "2/3", 0.7878], ["O", "6g", 0.1074, 0.2171, 0.7741], ["O", "6g", 0.176, 0.7014, 0.3553]], "relaxed_in": "r²SCAN", "starting_structure": "a measured one from the Crystallography Open Database"}, "values": {"net_doping_per_cm3": [1e+18, 1e+19, 1e+20, 1e+21], "seebeck_coefficient_microvolt_per_K": {"300 K": [697, 498, 301, 110], "600 K": [766, 568, 370, 174], "900 K": [811, 613, 415, 218]}, "seebeck_coefficient_with_scattering_by_density_of_states_microvolt_per_K": {"300 K": [655, 457, 259, 62], "600 K": [727, 528, 330, 132], "900 K": [774, 575, 377, 179]}, "seebeck_coefficient_by_axis_microvolt_per_K": {"a": {"300 K": [710, 512, 315, 134], "600 K": [797, 598, 401, 208], "900 K": [852, 654, 456, 262]}, "c": {"300 K": [693, 495, 297, 103], "600 K": [757, 558, 360, 162], "900 K": [795, 597, 398, 199]}}, "conductivity_over_relaxation_time_1e18_per_ohm_m_s": {"300 K": [0.006, 0.06, 0.58, 4.4], "600 K": [0.003, 0.03, 0.29, 2.5], "900 K": [0.0018, 0.018, 0.18, 1.6]}, "conductivity_over_relaxation_time_by_axis_1e18_per_ohm_m_s": {"a": {"300 K": [0.0018, 0.018, 0.18, 1.5], "600 K": [0.0011, 0.011, 0.11, 0.95], "900 K": [0.00077, 0.0077, 0.077, 0.72]}, "c": {"300 K": [0.014, 0.14, 1.4, 10], "600 K": [0.0068, 0.068, 0.66, 5.5], "900 K": [0.0039, 0.039, 0.38, 3.3]}}, "fermi_level_below_the_valence_band_top_eV": {"300 K": [-0.16, -0.1, -0.04, 0.03], "600 K": [-0.38, -0.26, -0.14, -0.02], "900 K": [-0.63, -0.45, -0.27, -0.08]}, "conductivity_mass_in_electron_masses": {"300 K": [4.7, 4.7, 4.8, 6.3], "600 K": [9.5, 9.5, 9.6, 11], "900 K": [16, 16, 16, 18]}, "seebeck_mass_in_electron_masses": {"300 K": [4.8, 4.8, 4.8, 4.0], "600 K": [4.1, 4.1, 4.1, 3.8], "900 K": [3.9, 3.9, 3.9, 3.7]}, "highest_power_factor_over_relaxation_time_1e10_W_per_m_K2_s": {"300 K": 7.2, "600 K": 7.6, "900 K": 7.6}, "doping_at_that_power_factor_per_cm3": {"300 K": 4e+20, "600 K": 8e+20, "900 K": 1e+21}, "seebeck_coefficient_at_that_power_factor_microvolt_per_K": {"300 K": 187, "600 K": 196, "900 K": 218}, "gap_of_these_bands_eV": 5.62}, "ground_state": {"method": "r²SCAN", "program": "dft", "energy_above_hull_meV_per_atom": 0, "magnetic_order": "none"}, "notes_on_the_results": {"notes": ["The bands are r²SCAN's, corrected by a fit to HSE06's own levels at 36 k-points. Near the edges the fit misses a point that is left out of it by about 1 meV, on average.", "The bands have a gap of 5.62 eV, against a gap of 4.50 eV in r²SCAN with spin–orbit coupling.", "Within 0.3 eV of their top, the valence bands have maxima at K (one valley), at a point near k = (0, 0, 0.31) (2 valleys, 0.04 eV lower), at a point near k = (0.35, 0, 0.19) (2 valleys, 0.14 eV lower), at A (one valley, 0.15 eV lower) and further off at other points. Here k is in the reciprocal axes of the conventional cell. Valleys with a barrier of under 15 meV between them count as one.", "The highest power factor is sought among the dopings of 10¹⁷ to 10²¹ per cm³ that give the coefficient the carriers' own sign, and leave the Fermi level within 0.5 eV of the gap. At 900 K it is still rising at one of those limits."], "on_the_method": {"known_error": "In our only tests with gaps over 1 eV in r²SCAN, on three oxides and TiCoSb, whose gaps reach 2.2 eV, it fell short of all 14 measured coefficients, typically by a third."}}, "run_times": {"this_property": ["r²SCAN+SOC single point with band energies, 4 runs (23 atoms, 36 k-points): from 24 s (bands at 3 k-points) to 58 s (bands at 50 k-points) on 16 vCPUs (AMD EPYC), summing to 2.7 min.", "Gaussian-process model of a hybrid's correction to the bands, 3 runs: 2 s each on 4 vCPUs (AMD EPYC), summing to 6 s.", "HSE06+SOC single point with band energies, 4 runs (23 atoms, 16 k-points, light settings): from 2.8 min (bands at 6 k-points) to 4.0 min (bands at 9 k-points) on 32 vCPUs (AMD EPYC), summing to 14 min.", "BoltzTraP2, band interpolation and Boltzmann transport (23 atoms, 32 bands, 45 irreducible k-points): 9 s on 4 vCPUs (AMD EPYC).", "BoltzTraP2, band interpolation and search for valleys (23 atoms, 32 bands, 45 irreducible k-points): 3 s on 4 vCPUs (AMD EPYC).", "Together these used 8.1 vCPU-hours."]}}